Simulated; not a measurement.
{"formula": "Cu6Au8Ga", "space_group": "R-3", "property": "Bader charges", "method": {"name": "r²SCAN, with Bader's analysis of the density", "program": "our DFT code", "known_error": "In our tests on over 100 crystals, our DFT code's and VASP's mean charges of an element differed by 0.01 e in the median, and by about 0.3 e at most, in perchlorates, where our DFT code's match a calculation with all the electrons."}, "notes": ["A Bader charge is not an oxidation state: in a salt it's usually smaller, and in an alloy it also counts how the atoms share the space.", "Our own script averages the atoms' charges, and gives any maximum of the density on a bond between two like atoms of a non-metal or metalloid to those atoms.", "Electrons between the atoms, as in an electride, count as an atom's unless the density has a maximum there.", "The values leave out spin–orbit coupling."], "structure": {"cell": {"a": 7.314, "c": 15.728}, "sites": [["Cu", "18f", -0.0002, 0.3205, 0.9497], ["Au", "6c", 0, 0, 0.3345], ["Au", "18f", 0.006, 0.6752, 0.2163], ["Ga", "3a", 0, 0, 0]], "relaxed_in": "r²SCAN", "starting_structure": "a calculated one from the Alexandria database"}, "values": {"mean_charges_e": {"Cu": 0.3, "Au": -0.28, "Ga": 0.43}, "mean_basin_volumes_Å3": {"Cu": 11.0, "Au": 20.3, "Ga": 14.3}}, "ground_state": {"method": "r²SCAN", "program": "our DFT code", "energy_above_hull_meV_per_atom": 90, "magnetic_order": "none"}, "run_times": {"this_property": ["Our DFT code, r²SCAN single point with Bader charges (15 atoms, 448 k-points): 39 s on 16 vCPUs (Intel Xeon)."]}}